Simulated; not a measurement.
{"formula": "CrCl3", "space_group": "C2/m", "property": "relaxed structure and ground state", "method": {"name": "BLYP", "program": "dft", "in_general": "The crystal is relaxed with density functional theory in a plane-wave PAW code, using BLYP, a GGA functional, with spin. DFT starts from a learned potential's guess (PET-MAD or PET-OMat) where that lies near the starting structure, and from the starting structure too where the guess goes far. A few collinear magnetic orders are tried wherever a moment survives, and the relaxation keeps the starting symmetry unless such an order lowers it. All this is at 0 K, for perfectly ordered crystals, without zero-point energy, spin–orbit coupling, a Hubbard U or long-range dispersion forces.", "caveats": ["An early structure has it in P3₂12. This is the accepted one at room temperature, in C2/m."]}, "caution": "Some of these results are doubtful; see the notes after them.", "values": {"volume_Å3_per_atom": 43.89, "density_g_per_cm3": 1.5, "formation_energy_eV_per_atom": -1.223, "band_gap_eV": 1.71, "least_direct_gap_eV": 1.71, "magnetic_order": "ferromagnetic", "net_spin_moment_μB_per_formula_unit": 3.0, "largest_atomic_spin_moment_μB": 2.69}, "structure": {"cell": {"a": 6.193, "b": 10.727, "c": 10.755, "beta": 100.6}, "sites": [["Cr", "4g", 0, 0.1667, 0], ["Cl", "4i", 0.1776, 0, 0.1278], ["Cl", "8j", 0.2224, 0.3184, 0.1279]], "relaxed_in": "BLYP", "starting_structure": "a calculated one from the Materials Project", "before_relaxation": {"space_group": "C2/m", "cell": {"a": 6, "b": 10.383, "c": 6.29, "beta": 107.49}, "sites": [["Cr", "4g", 0, 0.1667, 0], ["Cl", "4i", 0.2135, 0, 0.2234], ["Cl", "8j", 0.2481, 0.3222, 0.2224]]}}, "notes_on_the_results": {"notes": ["Relaxed CrCl₃: space group C2/m, 8 atoms in the primitive cell, 43.89 Å³ per atom, 1.50 g/cm³", "Neighbours: Cr has 6 Cl at 2.40 Å [CrCl₆ octahedron, angles 83 to 94°]. Cl1 has 2 Cr at 2.40 Å (97° apart). Cl2 has 2 Cr at 2.40 Å (97° apart). The shortest Cr–Cr distance is 3.58 Å.", "The strongest bonds, judged by their lengths, form layers.", "DFT ends in this structure from a learned potential's guess, which lay near the starting structure.", "Formation energy: −1.223 eV per atom, from antiferromagnetic bcc Cr (space group Im-3m) and Cl₂ molecules.", "Magnetism: undecided, since the lowest states are too close to rank with confidence. One has opposed spins and no net moment, and the results here are for another, which is ferromagnetic, with a net moment of 3.00 μB per formula unit (μ₀M = 0.199 T). The moments within atomic spheres, whose radii are about 0.4 of each atom's shortest bond and so grow with it, are Cr 2.69 μB.", "This is the lowest state found from 19 collinear starts. On the structure relaxed from parallel spins, rougher runs with fewer k-points give the states these energies in meV per Cr, by the share of Cr–Cr pairs that are opposed: parallel, 0; none at 3.58 Å, none at 7.15 Å and all at 10.75 Å, 0.0; 1/3 at 3.58 Å, all at 7.15 Å and all at 10.75 Å, +2.5; 1/3 at 3.58 Å, all at 7.15 Å and none at 10.75 Å, +2.5; all at 3.58 Å, all at 7.15 Å and none at 10.75 Å, +5.2. With the full k-points, and relaxed only where that promised a gain, the best other state lies within 0.1 meV per Cr of it. In the rougher runs, an opposed order at +2.6 meV per Cr has a gap in BLYP that is 0.10 eV wider than parallel spins'. The list leaves out further states, from +2.6 up.", "Band gap (BLYP): 1.71 eV, direct, at the zone-boundary point k = (0, 1, 0.5). Both edges belong to the majority spin. The valence bands are as high at the zone-boundary point k = (0, 1, 0), to within 0.01 eV. The conduction bands are as low at a point near k = (0.67, 0, −0.33), to within 0.01 eV. Here k is in the reciprocal axes of the conventional cell."], "on_the_method": {"caveats": ["Its layers, chains or molecules are all but unbound in this functional, so its volume probably depends on where the relaxation stopped."]}}, "run_times": {"this_calculation": ["BLYP single point, 25 runs: from 4 s (8 atoms, 48 k-points, spin-polarised) to 15 s (16 atoms, 12 k-points, spin-polarised, light settings) on 4 vCPUs (AMD EPYC), summing to 3.4 min.", "BLYP single point (32 atoms, 8 k-points, spin-polarised, light settings): 9 s on 16 vCPUs (Intel Xeon).", "BLYP relaxation, 2 runs (8 atoms, spin-polarised): 6 s (30 k-points, 2 steps) and 50 s (48 k-points, 30 steps) on 4 vCPUs (AMD EPYC).", "BLYP relaxation, 4 runs (spin-polarised): from 10 s (8 atoms, 120 k-points, 2 steps) to 2.7 min (32 atoms, 48 k-points, 6 steps) on 16 vCPUs, summing to 4.0 min.", "BLYP single point with band energies, 2 runs (8 atoms, 192 k-points, spin-polarised): 10 s (bands at 62 k-points) and 38 s (bands at 68 k-points) on 16 vCPUs (AMD EPYC).", "Together these used 97 vCPU-minutes."]}}